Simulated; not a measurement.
{"formula": "VMoNi4", "space_group": "C2/m", "property": "electric field gradients and quadrupole couplings", "method": {"name": "r²SCAN", "program": "our DFT code", "known_error": "In our tests on 74 crystals, 83 quadrupole couplings of various elements lay typically 10% from the measured ones, and within 25% four times in five, though small ones can be far off."}, "notes": ["The gradients are for atoms at rest. Vzz is the tensor's principal value of largest size. A coupling is the size of eQVzz/h, for the isotope's tabulated quadrupole moment Q (Stone, IAEA, INDC(NDS)-0833, 2021). A site's number counts its element's sites in the structure's order."], "caution": "Some of these results are doubtful; see the notes after them.", "structure": {"cell": {"a": 7.995, "b": 3.605, "c": 5.076, "beta": 108.6}, "sites": [["V", "2a", 0, 0, 0], ["Mo", "2c", 0, 0, 0.5], ["Ni", "4i", 0.3297, 0, 0.1625], ["Ni", "4i", 0.3321, 0, 0.6688]], "relaxed_in": "r²SCAN", "starting_structure": "a calculated one from the Alexandria database"}, "values": {"sites": {"V": {"Vzz_1e21_V_per_m2": 0.54, "asymmetry": 0.2, "Vzz_axis": "at 14° to its shortest bond (to Ni)", "isotope": "51V", "quadrupole_coupling_size_MHz": 0.683, "highest_NQR_line_MHz": 0.146}, "Mo": {"Vzz_1e21_V_per_m2": 4.86, "asymmetry": 0.79, "isotope": "95Mo", "quadrupole_coupling_size_MHz": 2.58, "highest_NQR_line_MHz": 0.707}, "Ni1": {"Vzz_1e21_V_per_m2": -1.61, "asymmetry": 0.12, "isotope": "61Ni", "quadrupole_coupling_size_MHz": 6.3, "highest_NQR_line_MHz": 3.16}, "Ni2": {"Vzz_1e21_V_per_m2": -2.43, "asymmetry": 0.18, "isotope": "61Ni", "quadrupole_coupling_size_MHz": 9.53, "highest_NQR_line_MHz": 4.79}}}, "ground_state": {"method": "r²SCAN", "program": "our DFT code", "energy_above_hull_meV_per_atom": 21, "magnetic_order": "none"}, "notes_on_the_results": {"notes": ["By Löwdin's projections, V's d orbitals hold 3.98 electrons, and dxy + dx²−y² − (dxz + dyz)/2 − dz² is +0.10, with z along the axis of Vzz. These counts move charge from anions to cations, so they compare only between sites with like neighbours, and to about 0.03 electron. A positive imbalance makes Vzz more positive, but uneven p orbitals, which aren't counted, often outweigh it.", "The gradient at Ni1 and Ni2 is less sure than the known error says. In our repeats of gradients over 0.3 × 10²¹ V/m² that passed our other checks, our DFT code's and VASP's sizes differed by over a quarter at 17 of 48 sites of Ni and 12 of 44 of Ir, against 4% of all others.", "At Mo, Ni1 and Ni2, a coarser mesh of k-points may change the gradient by up to a quarter, or by 0.04 × 10²¹ V/m² where it is small."]}, "run_times": {"this_property": ["Our DFT code, r²SCAN single point with electric field gradients, 2 runs (6 atoms): 17 s (2,800 k-points) and 39 s (5,808 k-points) on 16 vCPUs (AMD EPYC).", "Our DFT code, r²SCAN single point (6 atoms, 1,280 k-points): 46 s on 4 vCPUs (AMD EPYC).", "Together these used 18 vCPU-minutes."]}}